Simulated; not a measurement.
{"material": "amorphous Si₅₉Ge₂₄Al₁₇ oxide", "nominal_atomic_percent": {"Al": 5.83, "Ge": 8.23, "O": 65.69, "Si": 20.24}, "how_its_cells_were_made": "The learned potential PET-MAD-S 1.6 cooled 6 melts of about 99 atoms (starting temperature 3800 to 4400 K) at 84 to 96 K/ps, with its pressure corrected to DFT's, to 45% of their starting temperature, and then to 300 K in a few ps. VASP, in r²SCAN+rVV10 without spin, then relaxed each glass's atoms and volume at 0 K. Springs kept the hot anions from pairing. So fast a quench leaves more disorder than a real glass has, and the composition may really crystallise or unmix.", "cell": "Number 3 of 6. One cell's values scatter about the glass's.", "atoms_in_the_cell": {"Al": 6, "Ge": 8, "O": 65, "Si": 20}, "structure": {"method": "A learned potential's quench, last relaxed in r²SCAN+rVV10 by our DFT code.", "cubic_cell_side_angstrom": 11.504, "positions_angstrom": {"Al": [[10.81, 11.03, 10.71], [4.75, 1.02, 4.03], [5.93, 10.4, 8.42], [8.24, 10.83, 7.31], [2.11, 10.13, 10.87], [8.8, 8.56, 5.07]], "Ge": [[8.69, 8.89, 9.79], [0.59, 4.93, 1.64], [1.06, 0.31, 8.24], [1.99, 5.94, 4.32], [6.87, 1.74, 8.43], [2.34, 2.51, 0.63], [0.67, 11.4, 1.84], [6.86, 7.84, 0.96]], "O": [[5.81, 0.14, 1.25], [2.57, 8.75, 9.94], [9.39, 11.11, 0.26], [1.79, 5.44, 9.5], [2.3, 9.75, 5.4], [10.2, 9.68, 9.71], [0.96, 6.07, 2.91], [11.21, 3.91, 9.99], [0.35, 5.88, 0.21], [2.98, 8.17, 7.28], [8.09, 4.2, 2.61], [2.96, 7.32, 4.68], [8.21, 1.02, 7.55], [6.58, 10.48, 6.61], [4.89, 9.16, 8.76], [6.55, 5.04, 10.3], [3.13, 4.66, 4.04], [10.02, 6.05, 7.0], [5.52, 7.08, 0.15], [7.54, 2.64, 9.76], [5.86, 5.2, 3.8], [1.77, 0.75, 5.2], [5.76, 0.51, 8.95], [8.1, 11.18, 2.52], [11.25, 10.96, 7.45], [8.73, 4.88, 8.96], [1.29, 1.47, 1.55], [3.99, 1.97, 0.58], [4.36, 0.38, 5.59], [3.34, 10.9, 0.3], [1.06, 11.03, 9.76], [0.74, 5.95, 5.58], [9.98, 7.4, 4.8], [3.78, 0.5, 2.73], [7.66, 10.0, 8.81], [4.05, 6.71, 9.06], [2.64, 0.09, 7.58], [8.07, 8.4, 11.35], [5.85, 4.7, 1.29], [3.89, 4.14, 8.53], [1.82, 2.5, 10.48], [8.94, 1.98, 1.53], [9.29, 9.75, 6.32], [4.77, 8.99, 5.43], [7.24, 8.9, 4.63], [10.61, 0.19, 2.52], [3.28, 2.5, 6.65], [0.59, 10.33, 0.45], [11.46, 8.28, 6.72], [7.43, 6.67, 2.14], [0.56, 1.97, 8.3], [4.74, 4.58, 6.05], [2.07, 4.02, 1.43], [8.72, 4.18, 0.05], [8.61, 7.53, 8.69], [5.97, 10.99, 3.89], [10.85, 6.44, 9.44], [11.37, 10.32, 4.95], [6.33, 9.18, 1.93], [5.91, 2.78, 7.42], [10.65, 3.99, 1.91], [10.88, 1.31, 10.54], [4.99, 2.72, 4.09], [3.97, 5.01, 10.98], [1.58, 10.54, 3.03]], "Si": [[6.82, 5.19, 2.49], [0.33, 5.4, 10.18], [3.03, 0.96, 6.26], [5.46, 5.45, 11.42], [9.12, 3.58, 1.51], [6.59, 10.72, 2.3], [4.69, 4.26, 4.45], [6.05, 9.87, 5.17], [9.27, 0.4, 1.62], [4.19, 0.45, 1.18], [0.3, 2.41, 9.87], [3.58, 8.24, 8.8], [1.4, 10.78, 4.6], [9.54, 6.2, 8.54], [3.39, 5.32, 9.49], [10.98, 6.87, 5.99], [3.25, 8.51, 5.74], [10.99, 9.79, 6.42], [4.47, 3.48, 7.2], [7.9, 4.16, 10.15]]}}, "density": {"method": "The volume that VASP's r²SCAN+rVV10 gave after the learned potential's quench.", "known_error": "It was 4% from the measured density (root mean square) in 45 oxide glasses and dense films.", "g_per_cm3": 2.56}, "thermal_conductivity": {"method": "Calculated by the harmonic theory of Allen and Feldman, in r²SCAN+rVV10 without spin, by our plane-wave PAW DFT code. That relaxed the cell's atoms again at its volume, to 0.003 eV/Å, and found its force constants by perturbation theory, at 500 eV and Γ. They were interpolated to 4×4×4 wavevectors, with the long-ranged forces of the Born charges. A mode's diffusivity sums its couplings to the others by the heat flux, and we gave that sum's delta function a Gaussian's standard deviation of 1.4 meV, which is four spacings of the lower half of the modes. The modes have Bose–Einstein statistics, and the structure is frozen at every temperature. Anharmonicity, the long free paths of sound waves, any electrons' heat and a film's interfaces are left out.", "known_error": "It usually reads low, and it failed its check on films. For about 55 bulk oxide glasses at room temperature, it gave a median 0.8 of the measured value, and 0.65 to 1.1 for eight in ten. About a quarter of those were measured as diffusivities, which we multiplied by our own heat capacities. For 19 oxide and nitride films the median was 0.8 too, but that range was 0.5 to 1.6, and it predicted the changes between one laboratory's films no better than assuming none. In–Zn and In–Ga–Zn oxides read 0.45 to 0.75, and no oxide of Hf or Zr could be checked. Other temperatures are nearly unchecked, and the cold values can be much lower still, as Si₃N₄'s was at 100 K.", "at_300_k_w_per_m_k": 0.77, "along_x_y_and_z_at_300_k_w_per_m_k": [0.89, 0.738, 0.682], "by_temperature_w_per_m_k": {"100 K": 0.421, "150 K": 0.563, "200 K": 0.656, "250 K": 0.722, "300 K": 0.77, "400 K": 0.836, "500 K": 0.877, "600 K": 0.904}}, "dielectric_response": {"method": "Perturbation theory in r²SCAN+rVV10 by our DFT code, on a shifted 2×2×2 mesh, with the ions' part from the harmonic modes at Γ. One soft mode can dominate that part in a cell.", "known_error": "These weren't themselves checked against measurements. In 356 oxide cells both constants were a median 2% above those of a method in VASP, whose static constant erred by about 25% against measured oxides. That one was 1.6 to 1.8 times too high for five of nine films with much La or Zr, and only 0.4 to 0.6 of the four highest measured constants, those of Nb₂O₅, SrTa₂O₆, LaLuO₃ and a bismuth borate.", "electronic_dielectric_constant": 2.25, "static_dielectric_constant": 4.42, "mean_born_charges_e": {"Al": 2.6, "Ge": 3.18, "O": -1.63, "Si": 3.23}}, "run_times": ["r²SCAN+rVV10 relaxation, perturbation theory with a field and Allen–Feldman sums in our DFT code (99 atoms): 425 s on 16 vCPUs (AMD EPYC)."]}